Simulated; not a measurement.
{"formula": "YMgTiS4", "space_group": "Imma", "property": "band gap", "method": {"name": "HSE06, without phonons or spin–orbit coupling", "program": "dft", "known_error": "In our tests on 44 magnetic insulators of 3d metals, HSE06 missed the measured gap, mostly an edge of absorption, by 0.7 eV on average, and was usually too wide."}, "notes": ["HSE06's band edges were sought on its k-mesh, at points where the ground state's bands lie at or near their edges, and where its own levels pointed to a narrower gap. So a place that symmetry doesn't fix is usually taken from those bands, and is only rough.", "HSE06 can hold up moments and open a false gap in a compound that is really a metal, as many with one d electron or a mixed valence are.", "Coordinates of k are in the reciprocal axes of the conventional cell.", "The remaining notes are on the crystal's structure and ground state.", "r²SCAN can choose the wrong magnetic order, or give one to a crystal that really has none."], "caution": "The crystal's structure or ground state is in some doubt; see the notes after the results.", "values": {"band_gap_eV": 1.72, "gap_type": "indirect", "valence_top_at": "near k = (0.48, 0.42, 0.52)", "conduction_bottom_at": "Γ", "least_direct_gap_eV": 2.13, "least_direct_gap_at": "Γ", "sizes_of_the_largest_moments_within_atomic_spheres_μB": {"Ti": 0.81}}, "structure": {"cell": {"a": 7.489, "b": 7.736, "c": 10.759}, "sites": [["Y", "4a", 0, 0, 0], ["Mg", "4e", 0, 0.25, 0.6274], ["Ti", "4c", 0.25, 0.25, 0.25], ["S", "8h", 0, 0.0245, 0.2524], ["S", "8i", 0.2495, 0.25, 0.0173]], "relaxed_in": "r²SCAN", "starting_structure": "a calculated one from the Materials Project"}, "ground_state": {"method": "r²SCAN", "program": "dft", "energy_above_hull_meV_per_atom": 69, "band_gap_eV": 0.18, "magnetic_order": "antiferromagnetic"}, "notes_on_the_results": {"notes": ["The remaining notes are on the crystal's structure and ground state.", "Calculated moments can open a gap as narrow as this crystal's in one that is really a metal, as r²SCAN's do in TaSe₂, though a real gap may also be wider."]}, "run_times": {"this_property": ["HSE06 single point with band energies, 3 runs (14 atoms, 3×3×3 k-mesh, spin-polarised): from 44 s (bands at 5 k-points) to 51 s (bands at 10 k-points) on 16 vCPUs (AMD EPYC), summing to 2.4 min."]}}